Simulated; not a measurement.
{"formula": "ScCo3Ga2", "space_group": "P6/mmm", "property": "Bader charges", "method": {"name": "r²SCAN, with Bader's analysis of the density", "program": "our DFT code", "known_error": "In our tests on over 100 crystals, our DFT code's and VASP's mean charges of an element differed by 0.01 e in the median, and by about 0.3 e at most, in perchlorates, where our DFT code's match a calculation with all the electrons."}, "notes": ["Sites are numbered by element in the order of the structure's list, and are given only where an element's atoms differ by 0.05 e or more.", "A Bader charge is not an oxidation state: in a salt it's usually smaller, and in an alloy it also counts how the atoms share the space.", "Our own script averages the atoms' charges, and gives any maximum of the density on a bond between two like atoms of a non-metal or metalloid to those atoms.", "Electrons between the atoms, as in an electride, count as an atom's unless the density has a maximum there.", "The remaining notes are on the crystal's structure and ground state.", "r²SCAN puts the magnetic metals Cr, Fe and Co too low in energy beside many of their compounds, so one that has been made can seem unstable, most of all where that element is among its competing phases.", "r²SCAN can give a metal moments that are too large, or that the real one lacks, and can choose the wrong order."], "structure": {"cell": {"a": 8.562, "c": 3.976}, "sites": [["Sc", "1a", 0, 0, 0], ["Sc", "2d", "1/3", "2/3", 0.5], ["Co", "3f", 0.5, 0, 0], ["Co", "6l", 0.1837, 0.3674, 0], ["Ga", "6k", 0.3118, 0, 0.5]], "relaxed_in": "r²SCAN", "starting_structure": "a guess, made by putting other elements into another crystal's structure, and relaxing or resizing it with learned potentials"}, "values": {"mean_charges_e": {"Sc": 1.6, "Co": -0.45, "Ga": -0.12}, "charges_of_unlike_sites_e": {"Sc1": 1.56, "Sc2": 1.63, "Co1": -0.28, "Co2": -0.54}, "mean_basin_volumes_Å3": {"Sc": 11.5, "Co": 14.2, "Ga": 15.1}}, "ground_state": {"method": "r²SCAN", "program": "our DFT code", "energy_above_hull_meV_per_atom": 62, "magnetic_order": "antiferromagnetic"}, "run_times": {"this_property": ["Our DFT code, r²SCAN single point with Bader charges (36 atoms, 252 k-points, spin-polarised): 2.2 min on 16 vCPUs (Intel Xeon)."]}}